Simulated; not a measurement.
{"material": "amorphous SiO₂/largely crystalline HfO₂ with an oxide layer of 50% Cs and 50% Nb", "family": "dipole layers between amorphous silica and largely crystalline hafnia", "design": {"dopant": "Cs", "codopant": "Nb", "share": 50}, "added_cations_1e14_per_cm2": {"Cs": 3.63, "Nb": 3.63}, "method": "Learned potentials made this structure. NEP89 quenched the two films, and PET-MAD relaxed them, and then, with every mass set to 25 u, melted the middle of the stack at 5000 K, held it at 3200 K for 4.5 ps, cooled it to 1400 K in 9 ps and then to 100 K, and relaxed it. r²SCAN at 500 eV (PAW, Γ point, dipole correction) then relaxed it for up to 12 steps, towards 0.12 eV/Å. Atoms tagged 0 stayed where the potentials put them, and those tagged 2 moved as one body. The undoped stacks' and crystalline oxides' values were calculated beforehand in the DFT code, with the same PAW files. A threshold shift is the vacuum step of a blank, which is the same stack with a layer of HfO₂, less this stack's.", "check_against_measurements": "This method missed its check: for six elements, differences between mean shifts were 0.32 V off, where 0.25 was allowed and predicting no change gives 0.44. That supports a large change's direction, and not its size. The other quantities are unchecked. No measured shift was compared for Cs. No measured shift was compared for Nb.", "limits": "There is no silicon channel, gate metal or fixed charge, and the layer was put at the interface by hand. The potentials have no explicit long-range electrostatics. PET-MAD's energies favour large dipoles more than r²SCAN's do, so it probably exaggerates differences between layers. The slab's free faces can set its gap. The melt's height is fixed by an assumed volume for each oxide, which the added thickness mostly repeats.", "note": "This is one small glass. Its step scatters from glass to glass by 0.6 to 1.2 V, depending on the layer, so only the mean of many is a prediction. A state's shares are as the DFT code divides it among the atoms, and another division would give other shares.", "zero_of_the_shifts": "The blank only adds HfO₂ to HfO₂, which should shift nothing, yet its vacuum step lies 0.26 ± 0.05 V from that of the stack with no layer, for an unknown cause. So the zero of these shifts is unsure by about that much, and those from the blank were mostly more negative than the measured ones.", "threshold_shift_of_all_cells_V": {"mean": -1.12, "standard_error": 0.103, "cells": 126, "mean_from_the_stack_with_no_layer": -0.86}, "r2SCAN": {"vacuum_step_hafnia_less_silica_eV": -1.66, "slab_gap_eV": 2.919, "highest_filled_state_shares": {"O": 0.93, "Si": 0.04, "Hf": 0.0, "Cs": 0.02, "Nb": 0.0}, "lowest_empty_state_shares": {"O": 0.31, "Si": 0.0, "Hf": 0.05, "Cs": 0.0, "Nb": 0.64}, "threshold_shift_V": 0.661, "largest_force_left_eV_per_angstrom": 0.102, "dopants": {"Cs": {"effective_coordination_number": 6.74, "oxygen_bond_angstrom": 3.24, "share_of_its_oxygens_on_Si": 0.67, "share_of_its_oxygens_on_Hf": 0.33}, "Nb": {"effective_coordination_number": 4.62, "oxygen_bond_angstrom": 1.914, "share_of_its_oxygens_on_Si": 0.21, "share_of_its_oxygens_on_Hf": 0.68}}, "Si_O_Si_bridges": 45, "oxygens_on_one_Si": 7, "O_O_bonds": 0}, "structure_from_the_learned_potentials": {"cell_angstrom": [10.5, 10.5, 30.0], "elements": "O O Si Si Si Si O Si O O O Si O O O O O O O O Si Si Si Si O O O O O O O Si O O O O O O Si O Si O O O Si Si Si Si O O Si Si Si O O O Si O O O O O O Si Si Si O O O O O O Hf O O O Hf O Hf O O Hf Hf O Hf O O O O Hf O Hf Hf O O O O O O O O O O O O O O O O Hf O O Hf Hf O Hf O O O O Hf Hf Hf O Hf Hf Hf Hf O O O O O O Hf O O O O Hf Hf O O Hf O Cs Nb Nb O Cs O O O Nb Cs O O Cs O Nb O O O O", "tags": "01000011111001110101001001000010001001101101101111101111101100010011000011211122222122212221112211222121211111121222211212121221121122211211212111111111111111111111", "positions_angstrom": [[1.488, 1.186, 6.887], [3.462, 1.233, 10.08], [5.208, 3.607, 6.231], [2.001, 6.512, 8.452], [0.108, 1.765, 7.582], [2.524, 10.424, 6.661], [9.17, 2.71, 10.953], [6.494, 9.874, 15.451], [2.716, 3.542, 11.007], [4.89, 10.446, 12.395], [6.51, 4.861, 14.434], [10.142, 4.735, 7.882], [2.964, 9.984, 8.18], [9.279, 7.991, 10.076], [4.692, 9.43, 10.026], [6.231, 8.984, 16.81], [0.076, 7.246, 5.088], [8.453, 7.536, 12.536], [6.92, 10.474, 6.1], [4.146, 2.386, 15.297], [5.449, 0.636, 6.434], [6.545, 5.991, 6.373], [3.784, 4.738, 11.311], [3.738, 6.014, 6.096], [5.057, 3.62, 7.848], [6.802, 4.044, 9.862], [7.717, 6.801, 5.617], [5.443, 2.107, 5.754], [2.614, 6.814, 5.264], [1.752, 9.341, 5.73], [2.19, 7.236, 9.854], [5.653, 4.68, 8.911], [9.348, 0.839, 7.072], [1.266, 7.563, 7.456], [7.462, 9.49, 11.186], [9.539, 5.99, 7.061], [3.376, 6.123, 7.681], [3.04, 8.522, 11.961], [8.355, 4.175, 10.538], [9.103, 8.836, 6.203], [4.555, 9.095, 11.608], [0.458, 1.877, 9.117], [10.342, 3.314, 7.101], [7.509, 0.602, 15.71], [6.375, 4.066, 13.091], [9.23, 7.217, 6.017], [2.584, 1.949, 11.264], [7.158, 8.548, 12.519], [4.474, 5.205, 9.924], [9.077, 4.344, 9.018], [10.189, 1.578, 10.48], [4.172, 0.146, 9.059], [2.134, 7.262, 11.45], [7.634, 4.2, 12.117], [9.372, 5.492, 11.109], [0.575, 7.363, 11.961], [9.534, 7.042, 11.38], [7.96, 9.428, 8.297], [1.004, 1.483, 11.475], [9.496, 0.132, 10.246], [6.523, 4.466, 5.805], [3.907, 4.44, 5.668], [3.986, 0.092, 5.914], [8.486, 9.406, 9.883], [1.427, 7.761, 5.839], [8.323, 10.082, 6.87], [4.885, 4.356, 12.401], [2.847, 5.909, 11.995], [5.176, 6.732, 5.906], [1.083, 5.178, 8.492], [6.45, 5.825, 8.024], [5.37, 0.556, 8.053], [7.434, 1.547, 20.826], [3.108, 1.733, 12.788], [7.538, 4.18, 23.09], [5.648, 1.183, 17.569], [5.633, 9.41, 18.791], [9.306, 5.577, 21.159], [7.538, 7.961, 24.469], [0.543, 6.714, 22.888], [4.038, 4.186, 23.1], [5.789, 5.297, 23.373], [4.036, 7.964, 24.475], [7.322, 2.782, 19.171], [5.788, 0.053, 23.382], [0.538, 4.185, 23.099], [9.288, 1.415, 24.862], [5.804, 2.874, 21.159], [2.287, 1.42, 24.869], [4.038, 2.716, 24.493], [5.788, 1.417, 24.859], [0.575, 6.763, 20.711], [7.599, 6.853, 20.67], [2.564, 3.242, 17.48], [2.288, 9.112, 24.906], [2.288, 3.865, 24.912], [2.282, 2.791, 20.948], [9.318, 8.126, 21.153], [9.284, 3.86, 24.911], [0.541, 9.439, 23.089], [4.03, 1.467, 22.906], [5.859, 8.059, 20.37], [2.286, 6.67, 24.853], [4.095, 0.123, 19.384], [7.536, 1.462, 22.904], [9.175, 0.245, 21.243], [0.467, 0.148, 19.561], [5.826, 5.633, 21.179], [4.008, 5.406, 19.288], [5.792, 4.217, 19.614], [0.598, 2.738, 19.038], [4.026, 6.715, 22.889], [7.843, 1.49, 17.508], [0.54, 7.962, 24.474], [5.79, 9.108, 24.901], [2.288, 0.058, 23.387], [7.538, 9.435, 23.083], [0.397, 8.241, 19.161], [8.04, 8.142, 19.006], [4.036, 9.44, 23.089], [2.3, 9.564, 19.44], [0.538, 2.715, 24.494], [4.12, 1.551, 20.849], [9.289, 6.665, 24.841], [0.543, 1.65, 20.852], [9.288, 5.296, 23.373], [2.288, 5.302, 23.378], [4.048, 6.955, 20.584], [5.817, 0.323, 21.267], [5.791, 3.862, 24.912], [7.578, 5.356, 19.232], [3.895, 8.233, 18.804], [5.786, 6.668, 24.84], [0.54, 1.467, 22.907], [7.538, 2.713, 24.49], [2.313, 8.031, 20.837], [5.502, 4.018, 17.387], [9.287, 9.106, 24.899], [2.242, 5.524, 21.166], [9.27, 4.037, 19.286], [9.29, 0.052, 23.382], [9.59, 0.431, 17.486], [7.536, 6.709, 22.885], [2.303, 4.108, 19.429], [7.584, 0.164, 19.184], [0.028, 10.018, 14.068], [4.707, 1.342, 13.766], [9.347, 9.343, 19.706], [9.276, 2.773, 20.853], [7.951, 6.338, 16.367], [9.065, 3.138, 17.442], [5.656, 7.985, 12.155], [2.335, 0.276, 21.222], [0.719, 1.466, 17.384], [4.062, 5.971, 15.304], [0.709, 1.847, 15.661], [2.049, 0.175, 17.574], [10.269, 3.838, 13.682], [0.523, 5.285, 19.206], [4.4, 2.588, 17.192], [7.138, 9.084, 14.083], [4.19, 2.858, 19.277], [5.028, 10.388, 14.964], [6.164, 2.381, 13.343]]}, "structure_after_r2SCAN": {"cell_angstrom": [10.5, 10.5, 30.0], "elements": "O O Si Si Si Si O Si O O O Si O O O O O O O O Si Si Si Si O O O O O O O Si O O O O O O Si O Si O O O Si Si Si Si O O Si Si Si O O O Si O O O O O O Si Si Si O O O O O O Hf O O O Hf O Hf O O Hf Hf O Hf O O O O Hf O Hf Hf O O O O O O O O O O O O O O O O Hf O O Hf Hf O Hf O O O O Hf Hf Hf O Hf Hf Hf Hf O O O O O O Hf O O O O Hf Hf O O Hf O Cs Nb Nb O Cs O O O Nb Cs O O Cs O Nb O O O O", "tags": "01000011111001110101001001000010001001101101101111101111101100010011000011211122222122212221112211222121211111121222211212121221121122211211212111111111111111111111", "positions_angstrom": [[1.488, 1.186, 6.887], [3.474, 1.231, 10.06], [5.208, 3.607, 6.231], [2.001, 6.512, 8.452], [0.108, 1.765, 7.582], [2.524, 10.424, 6.661], [9.154, 2.697, 10.931], [6.77, 9.89, 15.29], [2.753, 3.517, 11.056], [5.051, 10.311, 12.329], [6.637, 4.668, 14.402], [10.142, 4.735, 7.882], [2.964, 9.984, 8.18], [9.384, 7.989, 10.022], [4.693, 9.382, 9.965], [6.575, 9.037, 16.66], [0.076, 7.246, 5.088], [8.492, 7.427, 12.428], [6.92, 10.474, 6.1], [4.438, 2.581, 14.928], [5.449, 0.636, 6.434], [6.545, 5.991, 6.373], [3.821, 4.715, 11.32], [3.738, 6.014, 6.096], [5.057, 3.62, 7.848], [6.803, 4.022, 9.844], [7.717, 6.801, 5.617], [5.443, 2.107, 5.754], [2.614, 6.814, 5.264], [1.752, 9.341, 5.73], [2.218, 7.218, 9.856], [5.653, 4.68, 8.911], [9.348, 0.839, 7.072], [1.266, 7.563, 7.456], [7.486, 9.404, 11.106], [9.539, 5.99, 7.061], [3.376, 6.123, 7.681], [3.105, 8.484, 11.952], [8.381, 4.18, 10.492], [9.103, 8.836, 6.203], [4.622, 9.0, 11.532], [0.456, 1.876, 9.115], [10.342, 3.314, 7.101], [7.971, 0.476, 15.362], [6.47, 4.01, 12.99], [9.23, 7.217, 6.017], [2.606, 1.917, 11.261], [7.199, 8.434, 12.402], [4.474, 5.2, 9.923], [9.046, 4.321, 8.967], [10.194, 1.575, 10.475], [4.172, 0.146, 9.059], [2.182, 7.235, 11.45], [7.708, 4.366, 12.044], [9.528, 5.458, 10.996], [0.627, 7.347, 11.958], [9.62, 7.002, 11.303], [7.96, 9.428, 8.297], [1.014, 1.498, 11.466], [9.519, 0.118, 10.266], [6.523, 4.466, 5.805], [3.907, 4.44, 5.668], [3.986, 0.092, 5.914], [8.543, 9.382, 9.848], [1.427, 7.761, 5.839], [8.323, 10.082, 6.87], [4.961, 4.362, 12.382], [2.887, 5.886, 12.007], [5.176, 6.732, 5.906], [1.083, 5.178, 8.492], [6.45, 5.825, 8.024], [5.37, 0.556, 8.053], [7.933, 1.448, 20.369], [3.204, 1.573, 12.714], [7.995, 3.972, 22.636], [6.236, 1.52, 17.012], [6.202, 9.263, 18.723], [9.749, 5.385, 20.713], [7.996, 7.753, 24.015], [1.0, 6.506, 22.434], [4.496, 3.978, 22.646], [6.246, 5.089, 22.919], [4.494, 7.756, 24.021], [7.842, 2.776, 18.786], [6.246, -0.156, 22.928], [0.996, 3.977, 22.645], [9.745, 1.207, 24.408], [6.259, 2.67, 20.712], [2.744, 1.212, 24.415], [4.495, 2.508, 24.039], [6.246, 1.209, 24.406], [0.979, 6.632, 20.252], [7.999, 6.725, 20.307], [2.915, 3.078, 17.122], [2.746, 8.904, 24.452], [2.745, 3.656, 24.458], [2.743, 2.61, 20.505], [9.772, 7.95, 20.732], [9.742, 3.652, 24.457], [0.998, 9.231, 22.636], [4.488, 1.259, 22.452], [6.227, 7.862, 20.244], [2.744, 6.462, 24.399], [4.595, 0.097, 18.847], [7.994, 1.254, 22.45], [9.64, 0.064, 20.815], [0.924, -0.067, 19.145], [6.271, 5.424, 20.784], [4.395, 5.307, 18.924], [6.256, 4.133, 19.206], [0.981, 2.634, 18.648], [4.484, 6.507, 22.435], [8.39, 1.577, 17.04], [0.997, 7.754, 24.02], [6.248, 8.9, 24.447], [2.746, -0.15, 22.933], [7.996, 9.227, 22.629], [0.628, 8.04, 18.614], [8.213, 8.172, 18.764], [4.494, 9.231, 22.636], [2.854, 9.491, 18.941], [0.995, 2.507, 24.04], [4.58, 1.437, 20.373], [9.747, 6.457, 24.387], [0.981, 1.479, 20.386], [9.746, 5.088, 22.919], [2.745, 5.094, 22.924], [4.409, 6.804, 20.23], [6.324, 0.077, 20.697], [6.249, 3.654, 24.458], [8.01, 5.33, 18.829], [4.435, 8.135, 18.532], [6.244, 6.46, 24.386], [0.997, 1.259, 22.453], [7.995, 2.505, 24.036], [2.643, 7.887, 20.301], [5.882, 4.265, 17.063], [9.744, 8.897, 24.445], [2.652, 5.368, 20.766], [9.723, 3.97, 18.899], [9.747, -0.156, 22.928], [10.184, 0.658, 16.968], [7.994, 6.501, 22.432], [2.724, 3.987, 19.044], [8.174, 0.194, 18.682], [0.036, 10.047, 13.874], [4.905, 1.314, 13.556], [9.788, 9.212, 19.297], [9.735, 2.61, 20.454], [8.246, 6.287, 16.017], [9.443, 3.325, 16.96], [5.703, 7.844, 12.03], [2.852, 0.1, 20.742], [1.409, 1.499, 16.854], [4.472, 6.408, 15.023], [1.35, 1.816, 15.129], [2.522, 0.017, 17.114], [10.38, 3.868, 13.592], [0.992, 5.194, 18.757], [4.914, 2.764, 16.753], [7.182, 8.944, 13.957], [4.642, 2.801, 18.833], [5.319, 10.523, 14.89], [6.358, 2.313, 13.001]]}, "run_times": ["melt and quench of 2 cells with the learned potential PET-MAD, 64 runs (164 atoms): 2,175 to 7,073 s each on 4 vCPUs (AMD EPYC, Intel Xeon).", "r²SCAN relaxation, 127 runs (164 atoms): 113 to 1,420 s each on 16 vCPUs (AMD EPYC, Intel Xeon).", "HSE06 single point, 4 runs (164 atoms): 481 to 994 s each on 16 vCPUs (AMD EPYC, Intel Xeon)."]}